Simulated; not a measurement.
{"formula": "Ag2MnGeS4", "space_group": "I-4", "property": "surface energy and band edges", "of": {"face": "(0 0 1)", "terminations": ["Ag (out of AgMn), with 2 S at 1.40 Å beneath it as cut", "Mn (out of AgMn), with 2 S at 1.40 Å beneath it as cut"]}, "method": {"name": "r²SCAN on a slab", "program": "dft"}, "notes": ["The cut shares one plane's atoms unevenly between the two sides, and a face that ends in a whole plane can have very different values.", "The cut breaks 6.1 Ag–S (2.54 Å) and 6.1 Mn–S (2.41 Å) bonds per nm², for the two new faces together.", "The slab's two sides differ, so its energy and stress are their means, and any pair of numbers is in the order of the terminations.", "The slab is bare and stoichiometric. A learned potential (PET-OMat) chose its cut.", "The remaining notes are on the crystal's structure and ground state.", "r²SCAN can choose the wrong magnetic order, or give one to a crystal that really has none."], "caution": "Some of these results are doubtful; see the notes after them.", "structure": {"cell": {"a": 5.735, "c": 10.742}, "sites": [["Ag", "2a", 0, 0, 0], ["Ag", "2c", 0, 0.5, 0.25], ["Mn", "2b", 0, 0, 0.5], ["Ge", "2d", 0, 0.5, 0.75], ["S", "8g", 0.2147, 0.2654, 0.6301]], "relaxed_in": "r²SCAN", "starting_structure": "a calculated one, made by putting other elements into a structure from the Materials Project or the Crystallography Open Database and relaxing it with the learned potential PET-OMat", "slab": {"atoms": 32, "thickness_A": 21.5, "surface_cell": {"a": 5.73, "b": 5.73, "gamma": 90.0}}}, "values": {"mean_surface_energy_J_per_m2": null, "ionisation_energy_eV": null, "electron_affinity_eV": null}, "ground_state": {"method": "r²SCAN", "program": "dft", "energy_above_hull_meV_per_atom": 0, "magnetic_order": "antiferromagnetic"}, "notes_on_the_results": {"notes": ["As cut, the slab has an electric field inside, from a polar cut or from charge that passes between its sides, and it wasn't relaxed. Another termination of this face needn't have one. Such a field tilts a slab's levels, and makes its energy depend on its thickness. So its figures are unreliable, and none is given as a value.", "The remaining notes are on the crystal's structure and ground state.", "Without a U, the gap in r²SCAN of a compound with moments on an open d shell can be several times too narrow."], "on_the_method": {"known_error": "None applies, since it gives no value."}}, "run_times": {"this_property": ["The learned potential PET-OMat, first guess at the structure, which DFT may not use (16 atoms): 9 s on 4 vCPUs (AMD EPYC).", "The learned potential PET-OMat, screening and relaxations of candidate slabs, 6 runs: from 61 s (at most 96 atoms, 1 face) to 8.6 min (at most 96 atoms, 13 faces) on 16 vCPUs, summing to 16 min.", "r²SCAN single point, 21 runs (spin-polarised): from 34 s (32 atoms, 16 k-points, cell with vacuum) to 31 min (96 atoms, 35 k-points, cell with vacuum) on 16 vCPUs, summing to 2.0 h.", "r²SCAN single point, 6 runs (16 atoms, spin-polarised): from 21 s (36 k-points) to 55 s (108 k-points) on 4 vCPUs, summing to 3.6 min.", "r²SCAN single point (48 atoms, 12 k-points, spin-polarised, cell with vacuum): 5 s on one H100 GPU.", "r²SCAN single point, 2 runs (128 atoms, 25 k-points, spin-polarised, cell with vacuum): 20 to 22 min each on 32 vCPUs (Intel Xeon).", "r²SCAN relaxation in a fixed cell, 4 runs (spin-polarised, cell with vacuum): from 60 s (48 atoms, 4 k-points, 9 steps) to 5.3 min (80 atoms, 9 k-points, 6 steps) on 16 vCPUs, summing to 10 min.", "r²SCAN single point with band energies, 2 runs (80 atoms, bands at 17 k-points, spin-polarised, cell with vacuum): 5.6 min (6 k-points) and 7.9 min (12 k-points) on 16 vCPUs (AMD EPYC).", "r²SCAN single point with band energies (16 atoms, 18 k-points, bands at 1 k-point, spin-polarised): 18 s on 4 vCPUs (AMD EPYC).", "HSE06 single point with band energies (16 atoms, 18 k-points, bands at 4 k-points, spin-polarised): 68 s on 16 vCPUs (Intel Xeon).", "HSE06 single point, 2 runs (48 atoms, 4 k-points, spin-polarised, cell with vacuum): 3.5 to 7.8 min each on 16 vCPUs.", "Together these used 69 vCPU-hours and 5 s of an H100.", "These runs were for 9 cuts of its faces together."]}}